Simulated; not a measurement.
{"film": "TaSi2", "face": "TaSi₂(10-12)", "precursor": "TaI5", "co_reactants": ["SiH2Cl2"], "about": "A calculated cycle of thermal atomic layer deposition (ALD), in growth on one face of the film itself, so it says nothing of nucleation on another material. Its values are calculated, and use a measurement only where they say so. The precursor and the process may never have been tried, and volatility wasn't calculated. * marks an adsorbed species, (g) a gas and (s) a solid. Formulas show which atoms are joined, and no multiple bonds.", "caveat": "In rev-vdW-DF2's tests of this slab with Cl, CO and an adatom, a finer k-mesh than the energies' moved an energy of adsorption by up to 0.009 eV (0.6%), a wider cell (where the site was the same) by 0.01 eV (0.7%), and more held layers by 0.06 eV (3.8%), where the percentages are of those energies' mean size.", "series": ["Thermal ALD on TaSi₂(10-12) with SiH2Cl2, in which the metal's precursor changes", "Thermal ALD on TaSi₂(10-12) from TaI5, in which the co-reactant changes", "Thermal ALD from TaI5 and SiH2Cl2, in which the film or its face changes"], "conditions": "TaI5 at 10 Pa for 2 s, then SiH2Cl2 at 100 Pa for 10 s, each followed by 5 s in vacuum.", "method": {"slab": "The slab was cut from the crystal at rev-vdW-DF2's lattice (a = 4.800, c = 6.586 Å), and is 7.6 Å thick, with its lowest 52% of atoms held and Si outermost. In rev-vdW-DF2 it had the lowest surface energy of 24 endings of 6 low-index faces that aren't polar, each in its smallest cell, at chemical potentials midway between those of the film's equilibria with its two neighbouring solids.", "dft": "Plane-wave PAW DFT in our DFT code. Each adsorbed fragment and each step was calculated alone on a slab about 11 to 14 Å wide. Learned potentials proposed poses and paths, and rev-vdW-DF2 gave the structures and the adsorbates' harmonic vibrations. r²SCAN+rVV10, optB88-vdW and RPBE are single points on those. optB88-vdW is close kin to rev-vdW-DF2, so their agreement shows little. RPBE has no dispersion, and can leave a molecule unbound on those structures, which acts as a false barrier to its landing, so its kinetics means little for bulky precursors.", "network": "The steps were listed by rule: the loss of each ligand, the scissions of small fragments, chosen transfers of H and of ligands, and the ways to volatile products. A step outside that list may be faster. A metal complex or silane that any of our cycles doses is taken only in the pose in which it lands, even where a step makes it on the face. Some have a form that is lower by 0.2 to about 2 eV, so such a step can be far too slow.", "rates": "Harmonic transition-state theory, on the adsorbates' own modes less a saddle's lowest, with those under 50 cm⁻¹ raised to that, and ideal gases with their full entropy. There's no tunnelling, and equivalent paths count once. Diffusion and a molecule's landing in its adsorbed state are assumed to have no barrier. An atom joins or leaves a solid, with no barrier, as a bare adatom. On a flat face a lone one usually lies well above the solid, so the last ligand may leave more easily at a real step or island. A metal atom can also do so with one of the face's O, as at a kink, and in a further run with one halogen. Either can give etching, which may or may not be real. Where DFT's layers of a compound film's own elements, or of Al or Zn, gather into islands, atoms also pass straight between those and the solids, which can speed etching as well as growth, though a step's values are a lone adatom's. Other atoms first have to leave theirs.", "simulation": "Our own mean-field rate equations, with 15 sites a nm² and nothing fitted to measurements, ran from the clean face for up to 100 cycles. Residues can go on building up for thousands, so even a growth that isn't marked as still changing may later fall, or stop. By-products never return, one with a metal, Si or B but no C or H leaves no faster than its vapour pressure in that functional allows (where it isn't also a reactant, and the calculated solids and 100 Pa of O2 can make it up; RPBE's is often many powers of ten above the others', and can give false etching), and the face keeps its structure. In a cycle, residues stay on top and block the face, and a solid that their chemical potentials favour is only noted. The precursor was also run by itself, on the steps that all its cycles on this face share, and once more with its metal's carbides, nitrides, oxides and phosphides free to grow and one atomic layer of the film within reach. Any carbon of its own can also become graphite, with no barrier, in a third such run, and in no other. In those three its own O, and its N except on a nitride, are crowded as its other fragments are. No other solid has a surface of its own, so the model can miss the growth of an oxide that ends a real window. The cycles ended sooner only where they repeated exactly, or were very slow to integrate. Any others are marked as still changing if their deposit varied by over 5% plus 0.005 atoms a nm² in the last 30, unless they swing. A swing's mean can depend on the time steps. The metal and each calculated compound of the film's two elements can grow, with no barrier to nucleation or to mixing, though a bare metal atom reaches a compound only through its pure solid, and one atomic layer of the earlier film can react in each cycle, or in the whole of a reactant's run by itself. Many windows rest on that depth. Si or B that nothing takes up stays adsorbed, so its dose limits itself by assumption. Bare foreign adatoms that are under 1e-20 a site name no solid, unless the face also holds islands of them, or bare carbon chains.", "crowding": "A fragment's binding weakens as in DFT's layers of it, or of one with the same two or more atoms other than H, and steeply beyond the densest, which a small cell can make too sharp for a large ligand. Any other, and NH3, is raised by the layer's spreading pressure times its van der Waals footprint, and if it's volatile by at most its binding. Any attraction in DFT's layers is left out, unless single atoms gather into islands. A gas with a calculated vapour pressure counts as volatile above 1e-4 Pa, a sharp switch that can itself start or stop the growth. Only this cycle's own layers lend their curves, so another cycle on this face may crowd the same fragment differently. A molecule that may lie on top of the layer takes almost no room, so one that evaporates slowly can pile up past a layer. A metal complex's saddle is raised as its reactants are, and any other by the mean of its two sides. There are no hydrogen bonds between unlike species, so NH3 and H2O are hindered too much. In 5678 of our rev-vdW-DF2 calculations of a fragment or a saddle in a layer of another, made after this rule was chosen, the mean rise was 0.52 eV, and 0.80 eV by this rule, whose mean error was 0.50 eV (77% of the rises' mean size). 40% of those layers were of O, CO, Cl or F, and 75% on pure metals. A full layer can jam, since a step's products need their whole size in it, which can give a false lack of growth. Growth can be very sensitive to those sizes: making one residue 7% smaller cut one cycle's a hundredfold, and giving fragments that differ only in H their own sizes, in place of one, moved some onsets by over 200 K, in several functionals alike. The model also assumes that H crowds only H, that bare metal atoms crowd only each other, that a co-reactant's own O, N, halogen, Si, B, Al or Zn species crowd only each other (but for O beside a halide or oxide precursor), and that all the rest crowd each other. In DFT's layers those groups do crowd each other. The assumption stands in for a real layer's defects and for reactions on top of it, so the groups' amounts can add up to more than a real face holds. One further run has a single group."}, "checks_against_measurements": ["This model missed our pass mark against published processes (70% of each outcome right, and temperatures within 50 K, better than guessing their median and 75% in order). So did an earlier version, whose cases guided its changes. It ran at its own doses, on flat faces, and is fitted to no case, but wasn't built blind to any. Growth counted, self-limited or not, at any temperature that the paper tried, unless one foreign solid stayed favoured. The figures are rev-vdW-DF2's. Its new cases are too few for a pass. Of 6 processes that grew the metal, it grew it in 3, but all of those are just old cases with one more dose. In 6 that grew an oxide or a nitride, it grew no metal, but nothing else either. For 7 precursors, its temperatures of decomposition were a mean 219 K from the published ones (42% of the absolute temperature; +162 K with its sign), or 120 K (23%; +40 K) if their carbon can become graphite, against 85 K for guessing their median. Many of the published ones are only upper bounds, and one is disputed. On the old cases, which are no test of the changes, it grew the metal in 19 of the 24 that did (RPBE in 4, and rev-vdW-DF2 in 2 if every adsorbate crowds every other), and wrongly in 3 of the 11 that didn't. It was off by 78 K (16%; +58 K) in 18 lowest reported temperatures of growth, against 47 K for guessing, and by 267 K (50%; +255 K) in 8 of decomposition, or 126 K (24%; +37 K) with graphite, against 86 K. Temperatures outside 50 to 650 °C count as those ends, and without graphite 9 of the 15 precursors didn't decompose below 650 °C. Most of the processes that grew the metal burn the ligands of Ru, Rh or Ir, and none confirms the model's growth from a chloride, or of a silicide or an aluminide.", "Against the tabulated enthalpies of 26 whole reactions of 12 precursors (halides, carbonyls and RuO₄), for each molecule of precursor, the mean absolute error was 1.57 eV (47% of the mean size) in rev-vdW-DF2, 1.59 (47%) in r²SCAN+rVV10, 1.94 (57%) in optB88-vdW and 1.76 (52%) in RPBE. Every one was too far uphill in every method, so the methods' spread doesn't show this error. VASP repeated three of them in all but RPBE, and was a further 0.05 to 0.36 eV uphill (2% to 13% of the error). In rev-vdW-DF2, 93 differences between them of over 0.3 eV (5.1 on average) were 15% off, and 95% had the right sign. So rev-vdW-DF2 missed our pass mark (0.5 eV and 15%). For 3 that burn two precursors' ligands, the mean absolute error was 5.53 eV (8.9% of the mean size) in rev-vdW-DF2, 4.46 (7.1%) in r²SCAN+rVV10, 5.67 (9.1%) in optB88-vdW and 4.88 (7.8%) in RPBE. So rev-vdW-DF2 missed our pass mark (the same).", "Against 15 barriers of small molecules on Ru, Rh, Ir and NiAl, derived from measurements (three are those of functionals that match molecular beams, one of them RPBE), the mean absolute error was 0.41 eV (46% of the mean size) in rev-vdW-DF2, 0.50 (55%) in r²SCAN+rVV10, 0.35 (39%) in optB88-vdW and 0.16 (18%) in RPBE. On average rev-vdW-DF2 put the 7 from the gas 0.56 eV (77%) too low, the 5 splittings on the surface 0.29 eV (31%) too low and the 3 recombinations 0.28 eV (22%) too high. In rev-vdW-DF2, 29 differences between them of over 0.2 eV (0.87 on average) were 58% off, and 86% had the right sign. So rev-vdW-DF2 missed our pass mark (0.2 eV and 25%, with differences under 50% off and 85% right in sign). RPBE met it. Trends between faces are barely tested. No measured case had a halogen, a precursor or a large ligand, or was on Mo or a silicide.", "Against 9 binding energies of H, O and small molecules on Ru, Rh and Ir, derived from measurements, the mean absolute error was 0.33 eV (29% of the mean size) in rev-vdW-DF2, 0.49 (43%) in r²SCAN+rVV10, 0.33 (29%) in optB88-vdW and 0.29 (25%) in RPBE. In rev-vdW-DF2, all of them were too strong. RPBE's error is mostly that of NH₃ and two alkanes, which it binds too weakly or not at all. In rev-vdW-DF2, 7 differences between them of over 0.2 eV (0.61 on average) were 25% off, and 100% had the right sign. So rev-vdW-DF2 missed our pass mark (0.2 eV and 25%, with differences under 50% off and 85% right in sign). Trends between faces are barely tested. No measured case had a halogen, a precursor or a large ligand, or was on Mo or a compound."], "this_network": {"fragments": 50, "steps": {"with a saddle": 64, "with no saddle on their lowest proposed path": 3, "with an estimated top": 2, "dropped, since a fragment of theirs falls apart by itself": 1}, "layers": 8}, "how_steps_are_given": "Each functional's list is the reaction energy and the barrier (electronic, in eV), and log10 of the rate constant per second at 200, 300 and 400 °C. All are for the bare face, and count from reactants that lie apart, so crowding changes them. A rate is the constant times each reactant's coverage, and a landing's is for one site at its dose's pressure. The bonds and the prefactor are rev-vdW-DF2's, and the prefactor goes with the electronic barrier at 300 °C. The lists of fastest steps rank only scissions, chosen transfers and desorption, and not additions or most other reverse steps, which may be faster.", "cycle": {"simulation": "rev-vdW-DF2's at 400 °C", "outcome": "etching; a dose converts or removes nearly all of the main solid within reach, so the amounts may depend on that assumed depth", "route": "A closed route for one unit of film, which doesn't run at any useful rate. It's pieced together from the commonest steps in any of that simulation's cycles, with a preference for taking up a co-reactant and for ordinary by-products.", "net": {"reaction": "TaI5(g) + 13/4 SiH2Cl2(g) → TaSi2(s) + 5/4 SiI4(g) + 13/2 HCl(g)", "electronic energy, and free energy at 200, 300 and 400 °C with each gas at 1 bar, in eV": {"rev-vdW-DF2": [3.41, 1.37, 0.97, 0.57], "r²SCAN+rVV10": [3.71, 1.67, 1.27, 0.87], "optB88-vdW": [4.25, 2.2, 1.8, 1.4], "RPBE": [3.53, 1.49, 1.09, 0.69]}, "agreement": "The functionals agree on the sign at 300 °C, where they differ by up to 0.83 eV, or 65% of its mean size.", "by_other_methods": {"about": "Enthalpy at 298 K, partly from measurement. The gases and the solid's free atoms are in each method, in Gaussians, with rev-vdW-DF2's vibrations. The atoms condense by their elements' measured enthalpies of sublimation (CRC Handbook, 2000), and a compound forms from its elements in rev-vdW-DF2. It has no spin–orbit coupling, whose lowering of a heavy atom would put deposition further downhill. No rate or simulation uses it. Against the tabulated enthalpies of 12 reductions of gaseous halides and oxides by H₂, the mean absolute error was 0.46 eV (20% of the mean size) in ωB97M-V, 0.55 (23%) in ωB97M(2) and 0.35 (15%) in CCSD(T). So ωB97M-V missed our pass mark (0.5 eV and 15%). On the 26 reactions by which the slabs' methods were checked, the mean absolute error was 0.72 eV (21% of the mean size) in ωB97M-V, 0.85 (25%) in ωB97M(2) and 0.32 (9.4%) in CCSD(T). On the 3 that burn ligands, the mean absolute error was 1.68 eV (2.7% of the mean size) in ωB97M-V, 1.68 (2.7%) in ωB97M(2) and 0.32 (2.1%) in CCSD(T) (on the 1 that gave a value). No scored case had Rh or Ir.", "enthalpy_at_25_°C_eV": {"CCSD(T)": 2.97, "ωB97M-V": 2.68, "ωB97M(2)": 3.39}}}, "doses": [{"dose": "TaI5", "sum": "TaI5(g) + 13/4 Si* → TaSi2(s) + 5/4 SiI4(g)", "steps": [{"step": "TaI5(g) → TaI5*", "rev-vdW-DF2": [-2.84, 0.0, 3.5, 3.4, 3.4], "r²SCAN+rVV10": [-2.9, 0.0, 3.5, 3.4, 3.4], "optB88-vdW": [-2.61, 0.0, 3.5, 3.4, 3.4], "RPBE": [-0.81, 0.0, 3.5, 3.4, 3.4]}, {"step": "TaI5* → TaI4* + I*", "note": "In DFT further bonds parted beyond its top.", "rev-vdW-DF2": [-1.31, 0.16, 11.0, 11.3, 11.5], "r²SCAN+rVV10": [-1.45, 0.17, 10.9, 11.2, 11.4], "optB88-vdW": [-1.29, 0.12, 11.4, 11.6, 11.8], "RPBE": [-1.15, 0.13, 11.3, 11.5, 11.7], "bonds_at_the_saddle": "Ta–I 2.98 Å", "log10_prefactor": 12.7}, {"step": "TaI4* → TaI3* + I*", "rev-vdW-DF2": [-0.52, 0.02, 12.1, 12.1, 12.1], "r²SCAN+rVV10": [-0.68, 0.01, 12.1, 12.1, 12.1], "optB88-vdW": [-0.58, 0.0, 12.2, 12.2, 12.2], "RPBE": [-0.38, 0.0, 12.2, 12.2, 12.2], "bonds_at_the_saddle": "Ta–I 3.49 Å", "log10_prefactor": 12.2}, {"step": "TaI3* → TaI2* + I*", "rev-vdW-DF2": [-0.23, 0.16, 11.0, 11.3, 11.5], "r²SCAN+rVV10": [-0.1, 0.31, 9.3, 9.9, 10.3], "optB88-vdW": [-0.15, 0.19, 10.7, 11.0, 11.3], "RPBE": [0.3, 0.3, 9.3, 9.9, 10.4], "bonds_at_the_saddle": "Ta–I 3.48 Å", "log10_prefactor": 12.7}, {"step": "TaI2* → TaI* + I*", "rev-vdW-DF2": [-0.05, 0.27, 9.9, 10.4, 10.7], "r²SCAN+rVV10": [-0.15, 0.2, 10.6, 11.0, 11.2], "optB88-vdW": [-0.1, 0.23, 10.3, 10.8, 11.0], "RPBE": [-0.42, 0.0, 13.0, 13.1, 13.1], "bonds_at_the_saddle": "Ta–I 3.42 Å", "log10_prefactor": 12.8}, {"step": "TaI* → Ta* + I*", "rev-vdW-DF2": [0.98, 1.49, -3.6, -0.8, 1.1], "r²SCAN+rVV10": [1.09, 1.58, -4.5, -1.6, 0.5], "optB88-vdW": [1.02, 1.46, -3.3, -0.5, 1.4], "RPBE": [1.36, 1.83, -7.2, -3.8, -1.4], "bonds_at_the_saddle": "Ta–I 3.98 Å", "log10_prefactor": 12.3}, {"step": "Si* + I* → SiI*", "times": "5/4", "rev-vdW-DF2": [0.3, 0.75, 4.7, 6.1, 7.0], "r²SCAN+rVV10": [0.29, 0.83, 3.8, 5.4, 6.4], "optB88-vdW": [0.37, 0.84, 3.8, 5.3, 6.4], "RPBE": [0.03, 0.62, 6.1, 7.2, 8.1], "bonds_at_the_saddle": "Si–I 2.62 Å", "log10_prefactor": 12.7}, {"step": "SiI* + I* → SiI2*", "times": "5/4", "rev-vdW-DF2": [0.98, 0.98, 2.7, 4.5, 5.8], "r²SCAN+rVV10": [1.05, 1.06, 1.8, 3.8, 5.2], "optB88-vdW": [0.92, 0.93, 3.2, 4.9, 6.2], "RPBE": [0.74, 0.76, 5.0, 6.4, 7.4], "bonds_at_the_saddle": "I–Si 2.91 Å", "log10_prefactor": 13.1}, {"step": "SiI2* + 2 I* → SiI4*, with no saddle by assumption", "times": "5/4", "note": "Many starts of SiI4* fell apart as they relaxed on the learned potential PET-MAD, so the simulation lets it split and rejoin with no saddle, beside any path that has one. DFT didn't test that.", "reaction_energy_eV": {"rev-vdW-DF2": 2.18, "r²SCAN+rVV10": 2.3, "optB88-vdW": 2.05, "RPBE": 1.45}}, {"step": "SiI4* → SiI4(g)", "times": "5/4", "rev-vdW-DF2": [0.82, 0.82, 8.9, 10.2, 11.1], "r²SCAN+rVV10": [0.75, 0.75, 9.5, 10.7, 11.5], "optB88-vdW": [0.87, 0.87, 8.3, 9.7, 10.7], "RPBE": [-0.4, 0.0, 13.0, 13.1, 13.1], "log10_prefactor": 17.4}, {"step": "Ta* → Ta(s)", "reaction_energy_eV": {"rev-vdW-DF2": -0.92, "r²SCAN+rVV10": -0.87, "RPBE": -0.74}}, {"step": "1/2 Ta(s) + Si* → 1/2 TaSi2(s)", "times": "2", "reaction_energy_eV": {"rev-vdW-DF2": -0.55, "r²SCAN+rVV10": -0.64, "optB88-vdW": -0.43, "RPBE": -0.53}}]}, {"dose": "SiH2Cl2", "sum": "13/4 SiH2Cl2(g) → 13/2 HCl(g) + 13/4 Si*", "steps": [{"step": "SiH2Cl2(g) → SiH2Cl2*", "times": "13/4", "rev-vdW-DF2": [-0.88, 0.0, 4.9, 4.9, 4.8], "r²SCAN+rVV10": [-0.91, 0.0, 4.9, 4.9, 4.8], "optB88-vdW": [-0.73, 0.0, 4.9, 4.9, 4.8], "RPBE": [0.03, 0.03, 0.4, 0.6, 0.7]}, {"step": "SiH2Cl2* → SiHCl2* + H*", "times": "13/4", "rev-vdW-DF2": [-0.35, 0.04, 13.0, 13.1, 13.1], "r²SCAN+rVV10": [-0.46, 0.06, 12.9, 13.0, 13.0], "optB88-vdW": [-0.43, 0.05, 12.9, 13.0, 13.0], "RPBE": [-0.33, 0.06, 12.9, 12.9, 13.0], "bonds_at_the_saddle": "Si–H 2.03 Å", "log10_prefactor": 13.5}, {"step": "SiHCl2* → SiHCl* + Cl*", "times": "13/4", "rev-vdW-DF2": [-0.55, 0.23, 10.1, 10.5, 10.8], "r²SCAN+rVV10": [-0.6, 0.29, 9.4, 10.0, 10.3], "optB88-vdW": [-0.4, 0.33, 9.0, 9.6, 10.0], "RPBE": [-0.41, 0.29, 9.4, 10.0, 10.3], "bonds_at_the_saddle": "Si–Cl 2.40 Å", "log10_prefactor": 12.5}, {"step": "SiHCl* → SiCl* + H*", "times": "13/4", "rev-vdW-DF2": [-0.28, 0.02, 13.0, 13.1, 13.1], "r²SCAN+rVV10": [-0.35, 0.02, 13.0, 13.1, 13.1], "optB88-vdW": [-0.28, 0.03, 13.0, 13.0, 13.1], "RPBE": [-0.27, 0.01, 13.0, 13.1, 13.1], "bonds_at_the_saddle": "Si–H 1.98 Å", "log10_prefactor": 13.2}, {"step": "SiCl* → Cl* + Si*", "times": "13/4", "note": "Its top is the highest of several saddles.", "rev-vdW-DF2": [-0.1, 0.69, 5.1, 6.3, 7.2], "r²SCAN+rVV10": [-0.12, 0.84, 3.5, 5.0, 6.1], "optB88-vdW": [-0.16, 0.7, 4.9, 6.2, 7.1], "RPBE": [0.01, 0.87, 3.2, 4.8, 5.9], "bonds_at_the_saddle": "Si–Cl 2.25 Å", "log10_prefactor": 12.4}, {"step": "Cl* + H* → HCl*", "times": "13/2", "rev-vdW-DF2": [1.46, 1.56, -2.8, 0.1, 2.1], "r²SCAN+rVV10": [1.68, 1.75, -4.9, -1.6, 0.7], "optB88-vdW": [1.41, 1.54, -2.6, 0.3, 2.3], "RPBE": [1.14, 1.31, -0.2, 2.2, 4.0], "bonds_at_the_saddle": "Cl–H 1.39 Å", "log10_prefactor": 13.8}, {"step": "HCl* → HCl(g)", "times": "13/2", "rev-vdW-DF2": [0.24, 0.24, 11.7, 12.0, 12.2], "r²SCAN+rVV10": [0.24, 0.24, 11.8, 12.1, 12.3], "optB88-vdW": [0.28, 0.28, 11.3, 11.7, 12.0], "RPBE": [-0.01, 0.0, 13.0, 13.1, 13.1], "log10_prefactor": 14.2}]}]}, "competing_reactions": {"fastest_steps_of_each_reactant_and_ligand": {"TaI5*": [{"step": "TaI5* → TaI4* + I*", "values": "as above"}, {"step": "TaI5* + Si* → TaI4* + SiI*", "rev-vdW-DF2": [-1.01, 2.9, 4.7, 5.9], "r²SCAN+rVV10": [-1.17, 0.94, 2.9, 4.7, 5.9], "optB88-vdW": [-0.92, 0.92, 3.2, 4.9, 6.1], "RPBE": [-1.12, 0.9, 3.4, 5.1, 6.2], "bonds_at_the_saddle": "Ta–I 4.80 Å, I–Si 2.63 Å", "log10_prefactor": 13.0}, {"step": "TaI5* + SiH3* → TaI4* + SiH3I*", "note": "In DFT further bonds parted beyond its top.", "rev-vdW-DF2": [0.15, 1.14, 1.0, 3.1, 4.6], "r²SCAN+rVV10": [0.12, 1.24, -0.2, 2.2, 3.8], "optB88-vdW": [0.1, 1.01, 2.4, 4.3, 5.6], "RPBE": [-0.11, 1.33, -1.0, 1.4, 3.2], "bonds_at_the_saddle": "Ta–I 3.69 Å, I–Si 5.10 Å", "log10_prefactor": 13.1}, {"step": "TaI5* → TaI5(g)", "rev-vdW-DF2": [2.84, 2.84, -11.2, -6.2, -2.6], "r²SCAN+rVV10": [2.9, 2.9, -11.8, -6.7, -3.1], "optB88-vdW": [2.61, 2.61, -8.8, -4.1, -0.9], "RPBE": [0.81, 0.81, 10.4, 11.7, 12.6], "log10_prefactor": 18.8}], "SiH2Cl2*": [{"step": "SiH2Cl2* → SiHCl2* + H*", "values": "as above"}, {"step": "SiH2Cl2* → SiH2Cl* + Cl*", "rev-vdW-DF2": [-0.64, 0.25, 10.0, 10.4, 10.8], "r²SCAN+rVV10": [-0.75, 0.23, 10.1, 10.6, 10.9], "optB88-vdW": [-0.57, 0.29, 9.5, 10.0, 10.4], "RPBE": [-0.5, 0.25, 10.0, 10.4, 10.7], "bonds_at_the_saddle": "Si–Cl 2.61 Å", "log10_prefactor": 12.6}, {"step": "SiH2Cl2* → SiH2Cl2(g)", "rev-vdW-DF2": [0.88, 0.88, 7.8, 9.4, 10.4], "r²SCAN+rVV10": [0.91, 0.91, 7.5, 9.1, 10.2], "optB88-vdW": [0.73, 0.73, 9.4, 10.7, 11.6], "RPBE": [-0.03, 0.0, 13.0, 13.1, 13.1], "log10_prefactor": 17.1}]}, "the_precursor_alone": {"about": "One dose and purge of the precursor on the clean face at 400 °C, in rev-vdW-DF2's simulation.", "gases_given_off_less_taken_up_per_nm2": {"TaI4(g)": 86, "TaI5(g)": -81, "I(g)": 15, "SiI4(g)": 9.9, "SiI2(g)": 0.046, "I2(g)": 0.014}, "doubt": "For its gases to leave at 400 °C, the model's crowding has to weaken their binding: TaI4's by at least 1.2 eV. On a real face they may stay, or react in another way.", "one_of_its_routes": "TaI5(g) → TaI4(g) + I(g)", "steps": [{"step": "TaI5(g) → TaI5*", "values": "as above"}, {"step": "TaI5* → TaI4* + I*", "values": "as above"}, {"step": "TaI4* → TaI4(g)", "rev-vdW-DF2": [3.82, 3.82, -21.6, -14.7, -9.9], "r²SCAN+rVV10": [3.83, 3.83, -21.7, -14.8, -10.0], "optB88-vdW": [3.58, 3.58, -19.1, -12.6, -8.1], "RPBE": [1.95, 1.95, -1.7, 1.7, 4.1], "log10_prefactor": 18.9}, {"step": "I* → I(g)", "rev-vdW-DF2": [2.78, 2.78, -14.9, -9.8, -6.2], "r²SCAN+rVV10": [2.81, 2.81, -15.3, -10.1, -6.5], "optB88-vdW": [2.75, 2.75, -14.6, -9.6, -6.0], "RPBE": [2.03, 2.03, -7.0, -3.3, -0.7], "log10_prefactor": 14.6}]}, "by_thermodynamics": {"about": "Each reactant's most favourable overall reaction by itself or with the film, whatever its rate, among the calculated solids and this network's gases, by rev-vdW-DF2's free energy at 300 °C.", "TaI5": {"reaction": "1.321 TaSi2(s) + TaI5(g) → 0.4643 Ta5Si3(s) + 5/4 SiI4(g)", "electronic energy, and free energy at 200, 300 and 400 °C with each gas at 1 bar, in eV": {"rev-vdW-DF2": [-0.09, -0.26, -0.3, -0.33], "r²SCAN+rVV10": [-0.28, -0.45, -0.48, -0.52], "optB88-vdW": [-0.08, -0.26, -0.29, -0.32], "RPBE": [-0.2, -0.38, -0.41, -0.44]}, "agreement": "The functionals agree on the sign at 300 °C, where they differ by up to 0.19 eV, or 51% of its mean size."}, "SiH2Cl2": {"reaction": "SiH2Cl2(g) → 1/2 Si(s) + 1/2 SiCl4(g) + H2(g)", "electronic energy, and free energy at 200, 300 and 400 °C with each gas at 1 bar, in eV": {"rev-vdW-DF2": [-0.11, -0.29, -0.31, -0.35], "r²SCAN+rVV10": [-0.09, -0.27, -0.3, -0.33], "optB88-vdW": [-0.08, -0.26, -0.29, -0.32], "RPBE": [0.05, -0.13, -0.16, -0.19]}, "agreement": "The functionals agree on the sign at 300 °C, where they differ by up to 0.15 eV, or 57% of its mean size."}}, "decomposition_in_the_gas": {"method": "Single points in Gaussian bases in our DFT code, on PBE0-D3(BJ) structures, for the single steps that a search with the learned potential OrbMol-v2 found likeliest. Saddles have transition-state theory's rates, and bonds that break without one a ceiling, from rejoining at every collision. The rates are for 10 Pa of the vapour in 100 Pa of N2, and are forward ones alone, so less is lost where the products rejoin. Surfaces, chains and routes of several steps aren't counted, and can be far faster. Against 5 measured rates of silanes' and aluminium alkyls' eliminations at high pressure, the rates were off by a mean factor of 18.1 in ωB97M-V, 19.8 in PBE0-D3(BJ) and 86.0 in r²SCAN-D4. As free-energy barriers, in ωB97M-V, 8 differences between them of over 0.2 eV (0.68 on average) were 29% off, and 100% had the right sign. So ωB97M-V missed our pass mark (tenfold, with differences under 50% off and 85% right in sign). No transition metal's rate was checked, nor the slowing at low pressure. These rates aren't in the simulation.", "TaI5": {"fastest_at_400_°C": "TaI5 → TaI4 + I", "doubts": ["Some of these results are doubtful; see the notes after them."], "log10 of a ceiling on the calculated channels' forward rate per second at 200, 300 and 400 °C": {"ωB97M-V": [-0.5, 1.7, 3.1], "PBE0-D3(BJ)": [-3.6, -0.6, 1.3], "r²SCAN-D4": [-3.6, -0.6, 1.3], "ωB97M(2)": [-3.8, -0.8, 1.2], "CCSD(T)": [-3.2, -0.3, 1.5]}, "notes_on_the_results": {"doubts": ["ωB97M-V's energy of TaI5 → TaI4 + I is 31 kJ/mol below CCSD(T)'s 212 (both electronic), so the main value is unsure."]}}, "SiH2Cl2": {"fastest_at_400_°C": "SiH2Cl2 → SiHCl + HCl", "log10 of the calculated channels' forward rate per second at 200, 300 and 400 °C": {"ωB97M-V": [-18.9, -13.3, -9.4], "PBE0-D3(BJ)": [-17.4, -12.1, -8.4], "r²SCAN-D4": [-18.2, -12.7, -8.9], "ωB97M(2)": [-19.7, -14.0, -10.0], "CCSD(T)": [-19.3, -13.6, -9.7]}}}}, "simulated_growth": {"about": "Simulated every 25 °C. Growth is the metal's atoms a nm² in the last cycle, and counts from 0.15. It's unlimited, as in chemical vapour deposition, if it's over 30 or if a dose of the precursor by itself still deposits over a quarter as much after 200 to 1,900 s of it, on the shared steps, which lack any traps or routes that this cycle's add. That deposit may then still be changing, by tenfold or more. What one reactant deposits otherwise is named at about that share, and etching is a net loss of the metal. Such rates assume an endless supply of gas. Self-limited growth needn't be saturated, since the cycle may clear the residues that stop a reactant by itself. A window is where growth is self-limited, the metal's share of the deposit is within 9 at.% of the film's, the precursor doesn't go on depositing with its residues, and no foreign solid is named. One is named only if it's favoured at the end of every dose (in unlimited growth, of the precursor's), among the elements and the incomplete set of compounds, nearly all binary, that were calculated. The face also has to hold over one atom a nm² of each of its foreign elements, even if only in whole ligands, so a solid may be favoured within a window too. Of several, the one that gains most for each of its atoms is named, though another may be more stable. Where the cycles swing, and no solid passes that test in all of them, one that passes it in over half of them is named. All four functionals put every checked deposition from a halide, a carbonyl or RuO4 too far uphill, by about half of its enthalpy's mean size, so a lack of growth, or etching, may be false even where they agree.", "doubt": "Any metal from the precursor by itself grows at this compound face's rates, though it would soon cover the face, so such growth may be false. TaI4 leaves as fast as its vapour pressure in the model allows at 150 to 200 °C in rev-vdW-DF2; 125 to 200 °C in r²SCAN+rVV10; 175 to 275 °C in optB88-vdW. That rate is an upper bound, and the pressure can be several powers of ten off, so any etching, onset or end of growth there is unsure. In rev-vdW-DF2 TaI5's dose is over 10,000 times its vapour pressure at 50 °C, so it would probably just condense there. The model doesn't let it, so any growth there may be false. Whether the film grows up to 400 °C in rev-vdW-DF2 is reversed if a metal atom can join or leave the film with one halogen, as at a kink. In rev-vdW-DF2 at 250 to 400 °C a dose converts or removes nearly all of the main solid in the one layer within reach, so with a deeper reach it might go on. Near or below the simulated amounts of SiCl*, DFT's layers rebuild the face or react, so their saturation is unsure, and a real face may go on reacting.", "rev-vdW-DF2": {"outcomes": {"50 to 225 °C": "no growth of TaSi2", "250 °C": "no growth of TaSi2; a dose converts or removes nearly all of the main solid within reach, so the amounts may depend on that assumed depth", "275 to 650 °C": "etching; a dose converts or removes nearly all of the main solid within reach, so the amounts may depend on that assumed depth"}, "°C": [100, 150, 200, 250, 300, 350, 400], "Ta in a cycle": [0, 0, 0, 0.032, -3.7, -5.0], "Si in a cycle": [0, 0, 0, 0.064, -7.4, -10], "Ta from the precursor alone": [0, 0, 0, -0.1, "etches all within reach", "etches all within reach", "etches all within reach"], "at_250_°C_where_the_cycles_give_no_growth": {"most_limiting_step": "TaI* → Ta* + I*, in the dose and purge of SiH2Cl2. Its barrier on the bare face is 1.49 eV. Made ten times faster both ways, it raises the growth a few cycles later from 0.032 to 0.24, the most of 27 tried that pile up no residue. Over the last 20 of 200 more cycles the mean growth is 0.24 with that haste, and 0.032 without. It makes a bare adatom, which real growth may not need."}}, "r²SCAN+rVV10": {"outcomes": {"50 to 175 °C": "no growth of TaSi2", "200 to 250 °C": "no growth of TaSi2; a dose converts or removes nearly all of the main solid within reach, so the amounts may depend on that assumed depth", "275 to 650 °C": "etching; a dose converts or removes nearly all of the main solid within reach, so the amounts may depend on that assumed depth"}, "°C": [100, 150, 200, 250, 300, 350, 400], "Ta in a cycle": [0, 0, 0, -0.085, -0.77, -2.8, -4.9], "Si in a cycle": [0, 0, 0, -0.17, -1.5, -5.5, -9.8], "Ta from the precursor alone": [0, 0, 0, -0.031, "etches all within reach", "etches all within reach", "etches all within reach"]}, "optB88-vdW": {"outcomes": {"50 to 250 °C": "no growth of TaSi2", "275 to 650 °C": "etching; a dose converts or removes nearly all of the main solid within reach, so the amounts may depend on that assumed depth"}, "°C": [100, 150, 200, 250, 300, 350, 400], "Ta in a cycle": [0, 0, 0.025, 0.12, -4.8, -5.0], "Si in a cycle": [0, 0, 0.05, 0.23, -9.6, -10], "Ta from the precursor alone": [0, 0, 0, -0.14, "etches all within reach", "etches all within reach", "etches all within reach"], "at_250_°C_where_the_cycles_give_no_growth": {"left_on_each_nm2": {"I*": 3.5, "Si*": 3.2, "SiI*": 2.2, "SiCl*": 0.74}, "most_limiting_step": "TaI* → Ta* + I*, in the dose and purge of SiH2Cl2. Its barrier on the bare face is 1.46 eV. Made ten times faster both ways, it raises the growth a few cycles later from 0.12 to 0.71, the most of 25 tried that pile up no residue. Over the last 20 of 200 more cycles the mean growth is 0.71 with that haste, and 0.12 without. It makes a bare adatom, which real growth may not need."}}, "RPBE": {"outcomes": {"50 to 250 °C": "no growth of TaSi2", "275 to 375 °C": "etching", "400 to 450 °C": "etching; a dose converts or removes nearly all of the main solid within reach, so the amounts may depend on that assumed depth", "475 to 550 °C": "self-limited growth, off the film's composition", "575 to 625 °C": "unlimited growth, off the film's composition", "650 °C": "unlimited growth, off the film's composition; a dose converts or removes nearly all of the main solid within reach, so the amounts may depend on that assumed depth"}, "°C": [100, 150, 200, 250, 300, 350, 400], "Ta in a cycle": [0, 0, 0, -0.09, -1.1, -2.4], "Si in a cycle": [-0.04, 0, -0.0084, -0.18, -2.2, -4.8], "Ta from the precursor alone": [0, 0, 0, -0.019, "etches all within reach", "etches all within reach", "etches all within reach"], "still_changing_in_the_last_cycle": "125 °C", "where_the_film_loses_almost_only_Si,_which_can't_last": "100 °C", "where_the_layer_swings_from_cycle_to_cycle_so_that_the_last_ones'_mean_is_given": "450 °C", "at_250_°C_where_the_cycles_give_no_growth": {"left_on_each_nm2": {"Cl*": 5.2, "I*": 3.9}}}, "rev-vdW-DF2, if every adsorbate crowds every other": {"50 to 150 °C": "no growth of TaSi2", "175 °C": "no growth of TaSi2, with solid TaCl4 favoured", "200 to 275 °C": "no growth of TaSi2, with solid Ta3I7 favoured", "300 to 350 °C": "no growth of TaSi2", "375 to 650 °C": "etching; a dose converts or removes nearly all of the main solid within reach, so the amounts may depend on that assumed depth"}, "rev-vdW-DF2, if a metal atom can join or leave the film with one halogen, as at a kink": {"50 °C": "self-limited growth, off the film's composition", "75 to 250 °C": "self-limited growth; a dose converts or removes nearly all of the main solid within reach, so the amounts may depend on that assumed depth", "275 to 650 °C": "etching; a dose converts or removes nearly all of the main solid within reach, so the amounts may depend on that assumed depth"}}, "one_simulated_cycle": {"about": "Cycle 3 of rev-vdW-DF2's simulation at 400 °C, on each nm². Only the largest amounts are given.", "doses": [{"dose": "TaI5", "gases_given_off_less_taken_up": {"TaI4(g)": 110, "TaI5(g)": -100, "SiI4(g)": 15, "I(g)": 15, "SiI2(g)": 1.9, "I2(g)": 0.013}, "left_after_its_purge": {"I*": 5.3}, "change_in_solids": {"TaSi2(s)": -5.0}}, {"dose": "SiH2Cl2", "gases_given_off_less_taken_up": {"SiH2Cl2(g)": -23000, "H2(g)": 23000, "SiCl2(g)": 23000, "HCl(g)": 10, "SiHCl3(g)": 4.5, "HI(g)": 1.1, "SiH3Cl(g)": 0.28}, "left_after_its_purge": {"Si*": 7.3, "I*": 4.2}, "change_in_solids": {}}]}, "simulated_window_up_to_400_°C": {"rev-vdW-DF2": "none", "r²SCAN+rVV10": "none", "optB88-vdW": "none", "RPBE": "none", "agreement": "No functional has one.", "rev-vdW-DF2, if every adsorbate crowds every other": "none", "rev-vdW-DF2, if a metal atom can join or leave the film with one halogen, as at a kink": "75 to 250 °C"}}